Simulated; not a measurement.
{"formula": "KLiYF5", "space_group": "P2_1/c", "property": "orbital make-up of the electronic states", "method": {"name": "r²SCAN, with Löwdin's projections of the states", "program": "our DFT code", "known_error": "In our tests on 61 crystals, our DFT code and VASP agreed within 0.05 eV on a centre and 1 point on a share nine times in ten, but another choice of orbitals often changes a share by 10 to 60% of itself, and typically moves a centre by 0.1 eV, or by 0.3 for an early metal's d and 0.7 for a metal's p."}, "notes": ["Our DFT code projects the states on free atoms' orbitals, made orthogonal by Löwdin's method, and our own script averages over energy, so counts and shares are approximate.", "A shell's centre is the mean energy of the middle 80% of its filled states, over all its element's atoms, and its marks are the means around their 10% and 90% points. Its count includes its share of the bonds, so a formally empty shell has one too.", "What a shell has below the lowest energy that is counted, as in the 2s bands of N, O and F, is left out, so its count can be short.", "Energies are from the valence-band top, and states are counted down to −12 eV, or −17 for K 3p. A shell may have gaps between its marks, so its centre is a mean and needn't be a level. Weight in a distant band can pull a mark far out, and the centre too.", "The shares of the highest filled and the lowest empty state are means over any states that are degenerate with them. Those within 0.3 eV can differ, since a flatter band nearby can outweigh that state.", "The d shell of Y is wide enough to take in part of the neighbours' states, so its weight in the filled states can be too high.", "The remaining notes are on the crystal's structure and ground state.", "The gap of a halide in r²SCAN is typically 25 to 35% too narrow, by our tests."], "caution": "Some of these results are doubtful; see the notes after them.", "structure": {"cell": {"a": 6.447, "b": 11.697, "c": 6.269, "beta": 113.58}, "sites": [["K", "4e", 0.0551, 0.1508, 0.0408], ["Li", "4e", 0.4394, 0.745, 0.5391], ["Y", "4e", 0.3176, 0.5026, 0.18], ["F", "4e", 0.044, 0.5095, 0.8249], ["F", "4e", 0.276, 0.6966, 0.2218], ["F", "4e", 0.2908, 0.175, 0.7834], ["F", "4e", 0.3345, 0.5331, 0.549], ["F", "4e", 0.4619, 0.1058, 0.4627]], "relaxed_in": "r²SCAN", "starting_structure": "a measured one from the Crystallography Open Database"}, "values": {"filled_shells": {"K 3p": {"electrons_per_atom": 6.0, "centre_eV": -9.02, "lower_mark_eV": -9.1, "upper_mark_eV": -8.9}, "Y 4d": {"electrons_per_atom": 1.0, "centre_eV": -1.86, "lower_mark_eV": -2.4, "upper_mark_eV": -0.8}, "F 2p": {"electrons_per_atom": 5.7, "centre_eV": -1.03, "lower_mark_eV": -2.2, "upper_mark_eV": -0.2}}, "shares_within_0.3_eV_of_the_valence_band_top_percent": {"F 2p": 98, "the rest": 1}, "shares_within_0.3_eV_of_the_conduction_band_bottom_percent": {"Y 4d": 10, "F 2p": 2, "the rest": 88}, "shares_of_the_highest_filled_state_percent": {"F 2p": 99, "the rest": 1}, "shares_of_the_lowest_empty_state_percent": {"Y 4d": 7, "F 2p": 1, "the rest": 93}}, "ground_state": {"method": "r²SCAN", "program": "our DFT code", "energy_above_hull_meV_per_atom": 0, "magnetic_order": "none"}, "notes_on_the_results": {"notes": ["The highest energy at which K 3p holds most of the states is −8.88 eV, and the next band begins 6.25 eV above that.", "The rest of the states lies in shells that aren't named, such as most elements' outer s, or in no orbital, as between the atoms. At the conduction-band bottom it is so large that the named shells are a poor description. Most metals' empty p shells aren't projected on, so their neighbours' counts and shares take in part of that weight."]}, "run_times": {"this_property": ["Our DFT code, r²SCAN single point with density of states (32 atoms, 75 k-points, 500-point k-mesh for the density of states): 79 s on 16 vCPUs (AMD EPYC)."]}}